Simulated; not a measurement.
{"formula": "GdScO3", "space_group": "Pnma", "property": "magnetic ground state among collinear orders", "method": {"name": "r²SCAN", "program": "dft", "known_error": "On compounds whose moments are Gd's in our tests, it told rightly whether a magnet has a net moment or is an antiferromagnet in 74 of 88, and gave a net moment to 14 of the 68 antiferromagnets."}, "notes": ["The moments are spins alone, and a site's is that within a sphere whose radius is about 0.4 of its atom's shortest bond.", "The gap in r²SCAN is typically 20 to 30% too narrow, by our tests."], "caution": "Some of these results are doubtful; see the notes after them.", "values": {"magnetic_order": "antiferromagnetic", "kind_of_order_is_decided_in_this_method": true, "net_moment_μB_per_formula_unit": 0.0, "site_moments_μB": {"Gd": [6.85, -6.85]}, "list_of_orders": [{"order": "the ground state's order (spins opposed in all of the Gd–Gd pairs at 3.84 Å, all at 4.04 Å, all at 4.11 Å and none at 5.29 Å)", "energy_meV_per_magnetic_atom": -1.6}, {"order": "spins opposed in all of the Gd–Gd pairs at 3.84 Å, half at 4.04 Å, all at 4.11 Å and half at 5.29 Å", "energy_meV_per_magnetic_atom": -1.3}, {"order": "spins opposed in all of the Gd–Gd pairs at 3.84 Å, none at 4.04 Å, all at 4.11 Å and all at 5.29 Å", "energy_meV_per_magnetic_atom": -1.1}, {"order": "spins opposed in half of the Gd–Gd pairs at 3.84 Å, all at 4.04 Å, half at 4.11 Å and half at 5.29 Å", "energy_meV_per_magnetic_atom": -0.9}, {"order": "parallel spins", "energy_meV_per_magnetic_atom": 0}]}, "structure": {"cell": {"a": 5.749, "b": 7.945, "c": 5.479}, "sites": [["Gd", "4c", 0.0605, 0.25, 0.4819], ["Sc", "4a", 0, 0, 0], ["O", "4c", 0.4497, 0.25, 0.6222], ["O", "8d", 0.1955, 0.5639, 0.6931]], "relaxed_in": "r²SCAN", "starting_structure": "a measured one from the Crystallography Open Database"}, "measured": ["The measured magnetic order is antiferromagnetic, by magnetisation and heat capacity, on a single crystal, at low temperature (Sheng et al., Chinese Physics B, 2020).", "A real order can be non-collinear, or repeat over a longer distance than any of the few arrangements that are calculated."], "ground_state": {"method": "r²SCAN", "program": "dft", "energy_above_hull_meV_per_atom": 0}, "notes_on_the_results": {"notes": ["By their coarse meshes of k-points, the list's energies can be several meV off.", "Learned potentials relaxed some other structures of this formula and put them higher, and DFT didn't calculate them, so one may still be lower.", "Spins are opposed in all of the Gd–Gd pairs at 3.84 Å and in all at 4.04 Å. The spins form alternating (110) layers, 2.3 Å apart. The pairs that O bridges at over 140° are Gd–O–Gd at 5.29 Å (154°), all parallel.", "This is the lowest state found from 14 collinear starts. The list's distances and energies, per Gd, are from rougher runs with fewer k-points, on the structure relaxed from parallel spins. With the full k-points, and relaxed only where that promised a gain, this state lies 1.6 meV per Gd below parallel spins. The list leaves out further states, from −0.9 up."]}}